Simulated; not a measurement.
{"property": "capture of carriers at a defect's level", "host": "α-quartz SiO₂", "formula": "SiO2", "space_group": "P3_221", "defect": "an interstitial C", "symbol": "C_i", "level": "(-1/-2)", "series": ["Capture at the levels of C_i in α-quartz SiO₂", "Capture at the (-1/-2) level of C_i in α-quartz SiO₂, alone and with a neighbouring defect", "Capture at the (-1/-2) level of interstitials in α-quartz SiO₂", "Capture at the (-1/-2) level of interstitial C, in several hosts"], "method": "Every value is calculated by DFT, and not measured, in our plane-wave PAW DFT code. Each is under its method's name: the screened hybrid HSE06; DD-r²SCAN, which is r²SCAN with a share of 1/ε∞ = 0.417 of unscreened exact exchange; the middle-range hybrid HISS; or plain r²SCAN, whose gap is too narrow. The cell has 144 sites, on r²SCAN's lattice, with one mean-value k-point and smooth cutoffs centred on 510 eV (HSE06 and HISS) and 540 eV (DD-r²SCAN and r²SCAN). Each charge's start came from a search of many sites, shapes and spins in r²SCAN and HSE06. HSE06 relaxed those starts. To find two states that a downhill path joins, one charge's structure is then given the other charge and relaxed. Each method relaxed both states at those spins, and followed each along the line through the minima, with closed shells kept unpolarised. Lower electronic states were searched for at both minima's structures, and not at the other points. The points take a looser SCF tolerance than the default, which moved a test's energy by under 0.2 meV. Where the carrier leaves its orbital on the defect, the difference of the two curves is extended as a straight line. Levels have Kumagai and Oba's correction (Phys. Rev. B 89, 195205), and count from that method's own band edges. The ions beyond the cell are added, as a second vibration that a point charge displaces, to the relaxation energies, Huang–Rhys factors, light, barriers and cross-sections. Cross-sections follow Alkauskas, Yan and Van de Walle (Phys. Rev. B 90, 075202), on each method's anharmonic curves. All take HSE06's electron–phonon coupling with the bands within 26 meV of the edge, uncorrected for the cell's charge, and a point charge's Sommerfeld factor at HSE06's harmonic mean mass. That analysis is by our own code. There is no spin–orbit coupling, dispersion term, vibrational entropy or narrowing of the gap by vibrations.", "lab_check": {"result": "This kind missed most of the marks that were set before it was compared with measurements. Only its levels passed. The figures are HSE06's, mostly for Si, Ge and GaN, and no gate oxide or silicon nitride was checked.", "levels": "Passed in HSE06 and DD-r²SCAN, and missed in the other two. 55 of 57 were found, and missed by 0.13 eV on average (10% of the gap), and by up to 0.67. DD-r²SCAN's missed by 0.13, HISS's by 0.18 and r²SCAN's by 0.28. Differences within a host missed by 0.14 eV, which is 90% of their mean size, though those over 0.2 eV had the right sign in 93% of pairs. The only three in oxides (Ga₂O₃ and ZnO) were all about 0.4 eV too shallow (34 to 71% of their depth). HSE06's gaps of GaN and AlN are 8% too narrow, and the other hybrids' 5 to 16% too wide. Oxides' gaps may be further off.", "relaxation_energies": "Missed. 20 were too large by 0.17 eV on average (53% of the measured mean), as an offset and not a factor, and the other hybrids' were larger still. In GaN about 0.07 eV of that comes from how the measured ones are defined. Changes within a host were good to 28%, and those over 0.1 eV had the right sign in 96% of pairs. Ten phonon energies were 37% too low, largely as they leave out the ions beyond the cell.", "light": "Missed. All 16 energies were too low, by 0.45 eV on average (17%; DD-r²SCAN's missed by 12% and HISS's by 11%) and by up to 1.3 in ZnO, though changes over 0.2 eV within a host all had the right sign. Ten widths in GaN were within 11% on average, but their order was unreliable.", "cross_sections": "Missed badly. 30 of 44 got a value. The 16 that release under three times their relaxation energy were off by a median factor of 10, and by up to 10⁵. The other 14 were off by a median factor of about 6,000, and by up to 10¹⁰ or more, nearly all too low, as were all 7 at attractive centres.", "barriers": "Missed. The cross-sections' own had a value for only 11, which missed by 0.02 eV on average, or as much as their size. Of the 16 classical barriers on the curves, 8 were under 0.1 eV, and the rest were 0.12 to 2.3 eV. So a high barrier or a small cross-section here doesn't show that the real capture is slow."}, "known_error": "A random sample, of 69 levels of 25 defects, was repeated in HSE06 in a cell about twice as large, at one k-point. In gaps over 2 eV the levels moved by 0.3% of the gap on average, the relaxation energies by 1.5% of their mean and the barriers by 5% of theirs. In narrower gaps those were 1.3%, 7% and 27%, the last mostly in a few cases. Cross-sections typically moved under twofold, but at worst by over 10⁵ (in Ge). By the later, fuller set of those repeats, about one in nine distances between the minima, and one in seven Huang–Rhys factors, moved by 10% or more. Searching 26 crossings in all coordinates changed their barriers by about 20% of their mean, and lowered 5 by over 0.1 eV. In a small cell, VASP's HSE06 repeated 172 sums of the two relaxation energies to 0.3% of their mean in the wider gaps, and to 0.5% in the narrower. In one more it ended in another electronic state, and was 55% higher. A barrier that rests on an extended curve is rough. Searching 47 defects again, with three times the random moves, found a state that was over 0.1 eV lower at 5 of their 154 stable charges (3%), all in oxides.", "definitions": "Q is the mass-weighted distance along the straight line from the higher charge's minimum (x = 0) to the lower's (x = 1). A charge's relaxation energy is its energy at the other's structure above its own minimum. Its phonon energy is from the cell's curvature along Q about that minimum, and its Huang–Rhys factor counts the phonons in its relaxation. A barrier on the curves is the least classical energy at which the two states meet, with the carrier at its band's edge. Tunnelling or a crossing off the line can make a real activation energy far lower, and a repulsive centre's field adds to it. Marcus's is (released − λ)²/4λ, for the mean relaxation energy λ, where the two are within twofold. A capture is inverted if it releases more than the final charge's relaxation energy. Light's energies are vertical ones, between the level and that band's edge. They're given where they lie in the gap and both charges keep the carrier on the defect, and don't show that it glows. A width is at half height, for a Gaussian. It takes one vibration along the line for all those in the cell, and so is narrower than they would give wherever soft and stiff ones both take part. A cross-section is for direct capture by many phonons alone, into one final structure, and is the coefficient over √(3kT/m), with the density-of-states mass. It leaves out capture through excited or hydrogen-like states, other vibrations, Auger capture and light, so a real one can be far larger. The carrier is taken to be in its band, though many oxides trap holes by themselves. A host's atom between the sites, with an empty site beside it, has sometimes just swung aside by about 1 Å, with its bonds whole. A small v is a vacancy.", "notes_with_values_in_HSE06_unless_they_name_another_method": ["Some of these results are doubtful; see the notes after them."], "band_gap_eV": {"HSE06": 7.82, "DD-r²SCAN": 10.58, "HISS": 8.97, "r²SCAN": 6.61}, "level_above_valence_band_eV": {"HSE06": 6.88, "DD-r²SCAN": 8.8, "HISS": 7.71, "r²SCAN": 6.01}, "distance_between_the_minima_u½Å": {"HSE06": 1.91, "DD-r²SCAN": 1.89, "HISS": 1.87, "r²SCAN": 1.91}, "longest_move_of_an_atom_Å": {"HSE06": 0.18, "DD-r²SCAN": 0.17, "HISS": 0.18, "r²SCAN": 0.18}, "part_of_each_relaxation_energy_from_ions_beyond_the_cell_eV": 0.33, "states": [{"charge": -1, "net_spin_μB": 1, "structure_in_HSE06": "One O lies between the sites, with 1 C at 1.33 Å, 1 Si at 1.84 Å and 1 O at 2.35 Å. One C lies 0.31 Å from a 2-fold site of O, with 1 O at 1.33 Å and 2 Si at 1.81 Å. Those two atoms are 1.33 Å apart.", "relaxation_energy_eV": {"HSE06": 1.36, "DD-r²SCAN": 1.4, "HISS": 1.4, "r²SCAN": 1.33}, "phonon_energy_meV": {"HSE06": 47, "DD-r²SCAN": 48, "HISS": 49, "r²SCAN": 46}, "Huang_Rhys_factor": {"HSE06": 25.0, "DD-r²SCAN": 25.0, "HISS": 25.0, "r²SCAN": 24.0}}, {"charge": -2, "net_spin_μB": 0, "structure_in_HSE06": "One O lies between the sites, with 1 C at 1.43 Å and 1 Si at 1.71 Å. One C lies 0.43 Å from a 2-fold site of O, with 1 O at 1.43 Å and 2 Si at 1.75 Å. Those two atoms are 1.43 Å apart.", "relaxation_energy_eV": {"HSE06": 1.39, "DD-r²SCAN": 1.44, "HISS": 1.43, "r²SCAN": 1.34}, "phonon_energy_meV": {"HSE06": 51, "DD-r²SCAN": 53, "HISS": 53, "r²SCAN": 50}, "Huang_Rhys_factor": {"HSE06": 23.0, "DD-r²SCAN": 24.0, "HISS": 23.0, "r²SCAN": 23.0}}], "electron_capture": {"reaction": "C_i(-1) + e⁻ → C_i(-2)", "centre": "repulsive", "energy_released_eV": {"HSE06": 0.94, "DD-r²SCAN": 1.78, "HISS": 1.26, "r²SCAN": 0.6}, "barrier_on_the_curves_eV": {"HSE06": 0.04, "DD-r²SCAN": 0.02, "HISS": 0.0}, "Marcus's_barrier_eV": {"HSE06": 0.03, "DD-r²SCAN": 0.02, "HISS": 0.0, "r²SCAN": 0.1}, "emitted_light_eV": {"DD-r²SCAN": 0.34}, "absorbed_light_that_frees_the_carrier_eV": {"HSE06": 2.3, "DD-r²SCAN": 3.18, "HISS": 2.66, "r²SCAN": 1.93}, "doubts_on_the_cross_section": "With the coupling at C_i(-1) instead, HSE06 gives 6e-23 cm². A point charge overstates the repulsion of so heavy or weakly screened a carrier.", "direct_multiphonon_cross_section_at_300_K_cm²": {"HSE06": 6.2e-21, "DD-r²SCAN": 1.3e-20, "HISS": 1.5e-20, "r²SCAN": 6.5e-22}, "its_range_among_the_hybrids_in_decades": 0.4, "in_HSE06": {"coupling_eV_per_u½Å": 0.011, "coupling_taken_at": "C_i(-2)", "Sommerfeld_factor_at_300_K": 3.5e-05, "coefficient_at_300_K_cm³_per_s": 1e-13, "cross_section_cm²": {"150 K": 2.6e-22, "450 K": 2.7e-20}, "its_activation_energy_near_300_K_eV": 0.1}}, "hole_capture": {"reaction": "C_i(-2) + h⁺ → C_i(-1)", "centre": "attractive", "energy_released_eV": {"HSE06": 6.88, "DD-r²SCAN": 8.8, "HISS": 7.71, "r²SCAN": 6.01}, "barrier_on_the_curves_eV": {"HSE06": "over 2.5", "DD-r²SCAN": "over 2.5", "HISS": "over 2.5", "r²SCAN": "over 2.5"}, "Marcus's_barrier_eV": {"HSE06": "over 2.5", "DD-r²SCAN": "over 2.5", "HISS": "over 2.5", "r²SCAN": "over 2.5"}, "emitted_light_eV": {"HSE06": 5.52, "DD-r²SCAN": 7.4, "HISS": 6.31, "r²SCAN": 4.68}, "its_width_at_0_K_eV": {"HSE06": 0.71, "DD-r²SCAN": 0.73, "HISS": 0.73, "r²SCAN": 0.7}, "absorbed_light_that_frees_the_carrier_eV": {"DD-r²SCAN": 10.24}, "doubts_on_the_cross_section": "In HSE06 the capture releases over three times its relaxation energy, where one vibration gives far too little, and other routes usually take over. An attractive centre often captures much faster through its hydrogen-like states.", "direct_multiphonon_cross_section_at_300_K_cm²": {"HSE06": "under 1e-24", "DD-r²SCAN": "under 1e-24", "HISS": "under 1e-24", "r²SCAN": "under 1e-24"}, "in_HSE06": {"coupling_eV_per_u½Å": 0.077, "coupling_taken_at": "C_i(-1)", "Sommerfeld_factor_at_300_K": 130.0}}, "agreement_between_methods": {"the_level_lies": {"in the gap's upper half": "HSE06, DD-r²SCAN, HISS and r²SCAN"}, "the_lower_barrier_on_the_curves_is": {"the electron's": "HSE06, DD-r²SCAN, HISS and r²SCAN"}, "the_electron's_capture_is": {"not inverted": "HSE06, HISS and r²SCAN", "inverted": "DD-r²SCAN"}, "the_hole's_capture_is": {"inverted": "HSE06, DD-r²SCAN, HISS and r²SCAN"}, "range_of_λ_among_the_hybrids_as_percent_of_its_mean": 3}, "atoms_in_HSE06": {"orbital_that_takes_the_carrier": "By Löwdin's projections at x = 0.5 and one k-point, which can make like atoms differ, it has 57% on C1 (mostly p), 18% on O1 (mostly p), 6% on Si2 (mostly p) and 6% on Si1 (mostly p), and 0% on the half of the atoms that is furthest from the defect.", "bonds_and_near_distances_that_change_most_Å_from_-1_to_-2": ["Si3–O1 1.839 → 1.713", "O1–C1 1.329 → 1.431", "Si1–C1 1.812 → 1.747", "Si3–O4 1.744 → 1.806", "Si2–C1 1.812 → 1.752", "Si2–O3 1.631 → 1.664"], "columns": "atom | place at x = 0, in Å from the defect's middle | move to x = 1, in Å | moments at x = 0 and 1, in μB | Bader charges likewise", "nearest_atoms": ["C1 | -0.31 -0.52 -0.28 | -0.07 0.06 0.11 | 0.48 0.00 | -0.94 -1.58", "O1 | 0.31 0.52 0.28 | 0.17 0.06 0.05 | 0.22 0.00 | -1.33 -1.38", "Si1 | -1.37 -0.02 -1.67 | 0.05 0.00 0.09 | 0.08 0.00 | 3.23 3.20", "Si2 | 0.16 -2.18 0.26 | -0.04 0.09 -0.03 | 0.08 0.00 | 3.23 3.20", "Si3 | 0.19 1.68 1.70 | 0.04 -0.05 -0.05 | 0.02 0.00 | 3.35 3.34", "O2 | -2.30 1.20 -1.12 | 0.00 0.07 -0.10 | 0.01 0.00 | -1.68 -1.69", "O3 | -0.82 -2.76 1.42 | 0.02 -0.07 -0.02 | 0.02 0.00 | -1.68 -1.69", "O4 | 0.20 2.84 3.01 | -0.02 0.01 -0.02 | 0.00 0.00 | -1.66 -1.65"]}, "curves_in_HSE06": {"columns": "x | Q in u½Å | the cell's energy in eV above its own minimum, of C_i(-1) | of C_i(-2). Brackets mark a point that the curve leaves out, as one charge's electrons are changing their state there or before it, and a dash one that wasn't obtained.", "points": ["-1.82 | -3.49 | 2.578 | –", "-1.29 | -2.48 | 1.376 | (4.112)", "-0.82 | -1.56 | 0.580 | (3.010)", "-0.38 | -0.72 | 0.130 | 1.912", "0.00 | 0.00 | 0.000 | 1.057", "0.25 | 0.48 | 0.061 | 0.611", "0.50 | 0.96 | 0.248 | 0.278", "0.75 | 1.44 | 0.569 | 0.071", "1.00 | 1.91 | 1.028 | 0.000", "1.35 | 2.59 | 1.918 | 0.147", "1.71 | 3.28 | 3.114 | 0.605", "2.08 | 3.98 | 4.635 | 1.401", "2.46 | 4.72 | 6.543 | 2.597"]}, "host_crystal": {"primitive_cell_Å": ["4.9192 0.0000 0.0000", "-2.4596 4.2602 0.0000", "0.0000 0.0000 5.4160"], "supercell_matrix": [[-2, 1, 0], [-2, -3, 0], [2, 1, 2]], "nearest_image_Å": 13, "means_over_directions_in_r²SCAN": {"optical_permittivity": 2.4, "static_permittivity": 4.5, "mean_longitudinal_optical_phonon_meV": 124}, "masses_of_one_band_and_valley_in_HSE06": {"electron": {"density_of_states": 0.49, "harmonic_mean": 0.49}, "hole": {"density_of_states": 4.2, "harmonic_mean": 3.0}}}, "notes_on_the_results": {"notes_with_values_in_HSE06_unless_they_name_another_method": ["In C_i(-2) the added C has taken a site of O, and the atom between the sites is the O that it ousted.", "A level that involves a strongly relaxed state can depend on the cell. "]}, "run_times": ["HSE06 relaxation and search for lower electronic states in our DFT code, 3 runs (145 atoms): 18 to 25 s each on one H100.", "HSE06 in our DFT code: both charges' relaxations, the points of both curves, and the searches for lower electronic states (145 atoms): 113 s on one H100.", "HSE06 relaxation of the perfect supercell, and band edges in the primitive cell, in our DFT code (144 atoms): 15 s on one H200.", "HSE06 electron–phonon couplings with the band edges in our DFT code (145 atoms): 110 s on one H100.", "DD-r²SCAN in our DFT code: both charges' relaxations, the points of both curves, and the searches for lower electronic states (145 atoms): 175 s on one H100.", "DD-r²SCAN relaxation of the perfect supercell, and band edges in the primitive cell, in our DFT code (144 atoms): 14 s on one H200.", "HISS in our DFT code: both charges' relaxations, the points of both curves, and the searches for lower electronic states (145 atoms): 243 s on one H100.", "HISS relaxation of the perfect supercell, and band edges in the primitive cell, in our DFT code (144 atoms): 24 s on one H200.", "r²SCAN in our DFT code: both charges' relaxations, the points of both curves, and the searches for lower electronic states (145 atoms): 1,238 s on 32 vCPUs (Intel Xeon).", "r²SCAN relaxation of the perfect supercell, and band edges in the primitive cell, in our DFT code (144 atoms): 10 s on 32 vCPUs (AMD EPYC)."]}